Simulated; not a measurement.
{"formula": "RbCdInP2", "space_group": "C2/m", "property": "refractive index and optical absorption", "method": {"name": "r²SCAN+rVV10 by independent particles, moved to HSE06's gap, without excitons, local fields, phonons or spin–orbit coupling", "program": "dft", "known_error": "In our tests on 54 crystals with direct gaps over 1.2 eV, it missed the refractive index measured below the gap by 3% on average, while Abbe numbers were about a quarter too high, and absorption near the edge was often only half the measured."}, "notes": ["The onsets share the error of HSE06's gap. In our tests on 150 semiconductors to which it gave 1 to 4 eV, HSE06 missed the measured gap by 0.3 eV on average, and was up to about 1 eV too narrow in ionic ones."], "caution": "Some of these results are doubtful; see the notes after them.", "structure": {"cell": {"a": 13.807, "b": 4.305, "c": 9.829, "beta": 98.97}, "sites": [["Rb", "4i", 0.1599, 0, 0.1625], ["Cd", "4i", 0.1784, 0, 0.572], ["In", "4i", 0.4527, 0, 0.3079], ["P", "4i", 0.1195, 0, 0.8142], ["P", "4i", 0.3726, 0, 0.5657]], "relaxed_in": "r²SCAN+rVV10", "starting_structure": "a calculated one from the Alexandria database"}, "values": {"refractive_index_at_long_wavelengths": 2.83, "electronic_permittivity": 8.0, "refractive_index_at_589_nm": 3.19, "refractive_index_at_589_nm_by_polarisation": {"at 4° from c": 3.06, "along b": 3.07, "nearly perpendicular to the bc plane": 3.44}, "birefringence_at_long_wavelengths": 0.22, "birefringence_at_589_nm": 0.374, "abbe_number": null, "onset_of_direct_absorption_at_1_per_μm_eV": 1.35, "onset_above_band_gap_eV": 0.16, "onset_of_direct_absorption_at_10_per_μm_eV": 2.6, "direct_absorption_at_589_nm_per_μm": 6.8, "efficiency_of_an_ideal_solar_cell_0.5_μm_thick_by_direct_absorption_percent": 28.7}, "ground_state": {"method": "r²SCAN+rVV10", "program": "dft", "energy_above_hull_meV_per_atom": 77, "magnetic_order": "none"}, "notes_on_the_results": {"notes": ["Every transition is moved up by 0.37 eV, which makes the least direct gap 1.22 eV, as in HSE06. The band gap in HSE06 is 1.19 eV, and without phonons nothing is absorbed between the two.", "The transition across r²SCAN+rVV10's least direct gap, at Γ, is allowed: its Kane energy 2|p|²/m is 1.35 eV, as a mean over polarisations. Another strong transition lies only 0.14 eV higher, and isn't counted.", "Some polarisation reaches 1 per μm at 1.24 eV, and at 1.68 eV all of them do, a spread of 0.44 eV. The first polarisation lies along b and the last perpendicular to the ab plane, 90° apart.", "Up to 8 eV, the mean ε₂, smoothed by 0.1 eV, has a peak of 12 at 4.8 eV.", "Light of 589 nm lies above the direct gap, so the index there is the real part of a complex one, which we haven't tested and which can change fast with the wavelength. The mean index rises by 0.3010 from 656 to 486 nm, for an Abbe number of 7.3, which doesn't count, since the crystal absorbs at or near those wavelengths.", "Sunlight (AM1.5G) offers 40.5 mA/cm² above the band gap of 1.19 eV, of which a film 500 nm thick on a mirror, with no reflection at its front, absorbs 35.0. With only the radiative loss of a perfect absorber with that gap, a film's efficiency would be 28.7%.", "The remaining notes are on the crystal's structure and ground state.", "The crystal lies 77 meV per atom above another structure of this formula, one from our own calculations in space group C2/m too but with its atoms arranged differently.", "At its size, the gap in r²SCAN+rVV10 is typically 20 to 40% too narrow, by our tests, and can be under half the real one."]}, "run_times": {"this_property": ["HSE06 single point with band energies (10 atoms, 60 k-points, bands at 4 k-points): 21 s on 16 vCPUs (Intel Xeon).", "r²SCAN+rVV10 single point with independent-particle optics (10 atoms, 120 k-points, 60-point k-mesh for the optics, 104 bands, k·p interpolation between the k-points): 87 s on 4 vCPUs (Intel Xeon).", "r²SCAN+rVV10 single point with independent-particle optics (10 atoms, 120 k-points, 1 k-point for the optics, 17 empty bands): 54 s on 4 vCPUs (Intel Xeon).", "Together these used 15 vCPU-minutes."]}}